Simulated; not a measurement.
{"formula": "Rb2Ag2PuSe4", "space_group": "C2/m", "property": "orbital make-up of the electronic states", "method": {"name": "r²SCAN+rVV10, with Löwdin's projections of the states", "program": "our DFT code", "known_error": "In our tests on 61 crystals, our DFT code and VASP agreed within 0.05 eV on a centre and 1 point on a share nine times in ten, but another choice of orbitals often changes a share by 10 to 60% of itself, and typically moves a centre by 0.1 eV, or by 0.3 for an early metal's d and 0.7 for a metal's p."}, "notes": ["Our DFT code projects the states on free atoms' orbitals, made orthogonal by Löwdin's method, and our own script averages over energy, so counts and shares are approximate.", "A shell's centre is the mean energy of the middle 80% of its filled states, over all its element's atoms, and its marks are the means around their 10% and 90% points. Its count includes its share of the bonds, so a formally empty shell has one too.", "Energies are from the valence-band top, and states are counted down to −12 eV, or −17 for Rb 4p, Pu 6d and Se 4p. A shell may have gaps between its marks, so its centre is a mean and needn't be a level. Weight in a distant band can pull a mark far out, and the centre too.", "In reality the 5f states of Pu are much changed by spin–orbit coupling and by correlation, which are left out, so their figures are only a rough guide.", "The shares of the highest filled and the lowest empty state are means over any states that are degenerate with them. Those within 0.3 eV can differ, since a flatter band nearby can outweigh that state.", "The rest of the states lies in shells that aren't named, such as most elements' outer s, or in no orbital, as between the atoms. Most metals' empty p shells aren't projected on, so their neighbours' counts and shares take in part of that weight.", "The d shell of Pu is wide enough to take in part of the neighbours' states, so its weight in the filled states can be too high.", "These states are calculated without spin–orbit coupling, which would split Rb 4p and Se 4p.", "The remaining notes are on the crystal's structure and ground state.", "A partly filled 5f shell has several states in r²SCAN, and a calculation can end in one that is up to 0.1 eV per atom above the lowest, with another gap and another ranking of the magnetic orders.", "r²SCAN puts the filled 5f levels of plutonium too high and the empty ones too low, so the real gap may be much wider than r²SCAN's.", "r²SCAN+rVV10 can choose the wrong magnetic order, or give one to a crystal that really has none."], "caution": "The crystal's structure or ground state is in some doubt; see the notes after the results.", "values": {"filled_shells": {"Rb 4p": {"electrons_per_atom": 6.0, "centre_eV": -11.02, "lower_mark_eV": -11.3, "upper_mark_eV": -10.9}, "Ag 4d": {"electrons_per_atom": 9.8, "centre_eV": -3.76, "lower_mark_eV": -4.6, "upper_mark_eV": -1.8}, "Pu 6d": {"electrons_per_atom": 2.4, "centre_eV": null, "lower_mark_eV": null, "upper_mark_eV": -1.4}, "Pu 5f": {"electrons_per_atom": 5.1, "centre_eV": -1.42, "lower_mark_eV": -2.2, "upper_mark_eV": -0.5}, "Se 4p": {"electrons_per_atom": 4.7, "centre_eV": -2.2, "lower_mark_eV": -4.3, "upper_mark_eV": -0.6}}, "shares_within_0.3_eV_of_the_valence_band_top_percent": {"Se 4p": 57, "Pu 5f": 20, "Ag 4d": 18, "Pu 6d": 3, "the rest": 2}, "shares_within_0.3_eV_of_the_conduction_band_bottom_percent": {"Pu 5f": 76, "Se 4p": 18, "Ag 4d": 2, "Pu 6d": 1, "the rest": 3}, "shares_of_the_highest_filled_state_percent": {"Se 4p": 71, "Ag 4d": 20, "Pu 5f": 8, "the rest": 1}, "shares_of_the_lowest_empty_state_percent": {"Pu 5f": 90, "Se 4p": 8, "Ag 4d": 1, "the rest": 1}}, "structure": {"cell": {"a": 15.429, "b": 4.254, "c": 8.068, "beta": 109.7}, "sites": [["Rb", "4i", 0.1341, 0, 0.5703], ["Ag", "4i", 0.3182, 0, 0.0178], ["Pu", "2a", 0, 0, 0], ["Se", "4i", 0.1922, 0, 0.1922], ["Se", "4i", 0.4891, 0, 0.2332]], "relaxed_in": "r²SCAN+rVV10", "starting_structure": "a calculated one from the Alexandria database"}, "ground_state": {"method": "r²SCAN+rVV10", "program": "our DFT code", "energy_above_hull_meV_per_atom": 0, "magnetic_order": "antiferromagnetic"}, "notes_on_the_results": {"notes": ["Part of Pu 6d lies far down, among the s bands, which pull its lower mark down to −12.5 eV, and can pull its centre too, which comes out at −4.30 eV, so neither is given as a value.", "The highest energy at which Rb 4p holds most of the states is −10.80 eV, and the next band begins 5.90 eV above that.", "The remaining notes are on the crystal's structure and ground state.", "The ground state's moments on plutonium are the spins alone, without the orbital moments that spin–orbit coupling brings. The real moments on plutonium, and their order, may be quite different, or they may vanish.", "The ground state's band edges weren't searched for again with spin–orbit coupling, so its gap with that may be too wide."]}, "run_times": {"this_property": ["Our DFT code, r²SCAN+rVV10 single point with density of states (18 atoms, 7×7×7 k-mesh, 14×14×14 k-mesh for the density of states, spin-polarised): 12 min on 16 vCPUs (Intel Xeon)."]}}